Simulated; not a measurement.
{"formula": "Sc2TiP3", "space_group": "C2/m", "property": "electric field gradients and quadrupole couplings", "method": {"name": "r²SCAN", "program": "dft", "known_error": "In our tests on 74 crystals, 83 quadrupole couplings of various elements lay typically 10% from the measured ones, and within 25% four times in five, though small ones can be far off."}, "notes": ["The gradients are for atoms at rest. Vzz is the tensor's principal value of largest size. A coupling is the size of eQVzz/h, for the isotope's tabulated quadrupole moment Q (Stone, IAEA, INDC(NDS)-0833, 2021). A site's number counts its element's sites in the structure's order."], "caution": "Some of these results are doubtful; see the notes after them.", "structure": {"cell": {"a": 6.353, "b": 11.004, "c": 6.376, "beta": 109.41}, "sites": [["Sc", "2a", 0, 0, 0], ["Sc", "2d", 0, 0.5, 0.5], ["Sc", "4g", 0, 0.3361, 0], ["Ti", "4h", 0, 0.1669, 0.5], ["P", "4i", 0.238, 0, 0.7385], ["P", "8j", 0.249, 0.1707, 0.2594]], "relaxed_in": "r²SCAN", "starting_structure": "a calculated one from the Alexandria database"}, "values": {"sites": {"Sc1": {"Vzz_1e21_V_per_m2": -1.29, "asymmetry": 0.06, "Vzz_axis": "at 14° to its shortest bond (to P)", "isotope": "45Sc", "quadrupole_coupling_size_MHz": 6.84, "highest_NQR_line_MHz": 1.46}, "Sc2": {"Vzz_1e21_V_per_m2": -0.58, "asymmetry": 0.09, "Vzz_axis": "at 52° to its shortest bond (to P)", "isotope": "45Sc", "quadrupole_coupling_size_MHz": 3.11, "highest_NQR_line_MHz": 0.666}, "Sc3": {"Vzz_1e21_V_per_m2": 0.64, "asymmetry": 0.89, "Vzz_axis": "towards a neighbouring P", "isotope": "45Sc", "quadrupole_coupling_size_MHz": 3.41, "highest_NQR_line_MHz": 0.669}, "Ti": {"Vzz_1e21_V_per_m2": -0.4, "asymmetry": 0.25, "isotope": "49Ti", "quadrupole_coupling_size_MHz": 2.4, "highest_NQR_line_MHz": 0.511}, "P1": {"Vzz_1e21_V_per_m2": -1.08, "asymmetry": 0.02}, "P2": {"Vzz_1e21_V_per_m2": -1.09, "asymmetry": 0.1}}}, "ground_state": {"method": "r²SCAN", "program": "dft", "energy_above_hull_meV_per_atom": 40, "magnetic_order": "none"}, "notes_on_the_results": {"notes": ["At Ti, P1 and P2, a coarser mesh of k-points may change the gradient by up to a quarter, or by 0.04 × 10²¹ V/m² where it is small.", "Where the asymmetry is near 1, Vzz's sign and axis say little."]}, "run_times": {"this_property": ["r²SCAN single point with electric field gradients, 2 runs (12 atoms): 12 s (8×8×8 k-mesh) and 21 s (10×10×10 k-mesh) on 16 vCPUs (AMD EPYC)."]}}